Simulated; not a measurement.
{"formula": "V6O13", "space_group": "C2/m", "property": "a calculation that gave no result", "of": {"calculation": "magnetocrystalline anisotropy", "settings": {"functional": "r2SCAN", "self-consistent": false}}, "method": {"name": "magnetocrystalline anisotropy, for the crystal as relaxed in r²SCAN+U (U = 1 eV on V)", "program": "dft"}, "notes": ["The remaining notes are on the crystal's structure and ground state.", "r²SCAN+U can choose the wrong magnetic order, or give one to a crystal that really has none.", "A U can give moments to a compound with one d electron that really has none, as it does the metal SrVO₃, and VO₂, whose ions really pair."], "caution": "The crystal's structure or ground state is in some doubt; see the notes after the results.", "structure": {"cell": {"a": 11.917, "b": 3.662, "c": 10.145, "beta": 100.83}, "sites": [["V", "4i", 0.0868, 0, 0.6386], ["V", "4i", 0.1474, 0, 0.0019], ["V", "4i", 0.2125, 0, 0.364], ["O", "2a", 0, 0, 0], ["O", "4i", 0.0607, 0, 0.4069], ["O", "4i", 0.1135, 0, 0.8033], ["O", "4i", 0.1772, 0, 0.1987], ["O", "4i", 0.2482, 0, 0.591], ["O", "4i", 0.3196, 0, 0.9991], ["O", "4i", 0.3806, 0, 0.3852]], "relaxed_in": "r²SCAN+U (U = 1 eV on V)", "starting_structure": "a measured one from the Crystallography Open Database"}, "ground_state": {"method": "r²SCAN+U", "program": "dft", "energy_above_hull_meV_per_atom": 0, "magnetic_order": "ferromagnetic", "kind_of_order_is_decided_in_this_method": false}, "notes_on_the_results": {"notes": ["The anisotropy is not settled, since the spins' response to spin–orbit coupling could not be solved.", "The remaining notes are on the crystal's structure and ground state.", "The magnetic order is undecided, since the lowest states are too close to rank with confidence.", "The crystal comes out as a metal with its U, which suits insulators: a U favours moments, and an order of charges or orbitals that would open a gap can be missed."]}, "run_times": {"this_calculation": ["r²SCAN single point with force-theorem magnetic anisotropy, stopped by an error (19 atoms, 225 k-points, spin-polarised): 95 s on 16 vCPUs (AMD EPYC)."]}}